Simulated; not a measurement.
{"formula": "CoO2", "space_group": "P-3m1", "property": "refractive index and optical absorption", "method": {"name": "r²SCAN+U+rVV10 by independent particles, moved to HSE06's gap, without excitons, local fields, phonons or spin–orbit coupling", "program": "dft", "known_error": "We have no test on magnets, and in our tests on 54 other crystals with direct gaps over 1.2 eV, it missed the refractive index measured below the gap by 3% on average."}, "notes": ["In a magnet one shift for all transitions is crude, and those within an ion's own shell, which colour many such crystals, are missing. Its magnetic order, with its orbitals, has less symmetry than the given structure, and so adds to any difference between polarisations. Domains, or warmth, would average that part out. Local fields would lower the index and the absorption most for light polarised perpendicular to its layers. In our tests on four layered semiconductors, that index less the one within the layers was 0.2 to 0.6 too high, so a large birefringence may be half the real one, and a small one many times too small or of the wrong sign.", "The onsets share the error of HSE06's gap. In our tests on 44 magnetic insulators of 3d metals, HSE06 missed the measured gap, mostly an edge of absorption, by 0.7 eV on average, and was usually too wide.", "The remaining notes are on the crystal's structure and ground state.", "A real form can lie above another if it is made at high pressure or temperature. DFT can also misrank two forms, as r²SCAN puts rutile above anatase, and hcp Co above bcc.", "In our tests on oxides, the gap in r²SCAN with a U missed measured ones by 0.5 eV on average, and was about as often too wide as too narrow.", "r²SCAN+U+rVV10 can choose the wrong magnetic order, or give one to a crystal that really has none."], "caution": "Some of these results are doubtful; see the notes after them.", "values": {"refractive_index_at_long_wavelengths": 2.85, "electronic_permittivity": 8.12, "refractive_index_at_589_nm": 3.2, "refractive_index_at_589_nm_by_polarisation": {"across c": 3.46, "along c": 2.6}, "birefringence_at_long_wavelengths": 0.691, "birefringence_at_589_nm": 0.871, "abbe_number": null, "onset_of_direct_absorption_at_1_per_μm_eV": 2.71, "onset_above_band_gap_eV": 0.59, "onset_of_direct_absorption_at_10_per_μm_eV": 2.82, "direct_absorption_at_589_nm_per_μm": 0, "efficiency_of_an_ideal_solar_cell_0.5_μm_thick_by_direct_absorption_percent": 6.4}, "structure": {"cell": {"a": 2.803, "c": 4.345}, "sites": [["Co", "1a", 0, 0, 0], ["O", "2d", "1/3", "2/3", 0.2145]], "relaxed_in": "r²SCAN+U+rVV10 (U = 2.3 eV on Co)", "starting_structure": "a calculated one from the Materials Project"}, "ground_state": {"method": "r²SCAN+U+rVV10", "program": "dft", "energy_above_hull_meV_per_atom": 201, "magnetic_order": "antiferromagnetic", "kind_of_order_is_decided_in_this_method": false}, "notes_on_the_results": {"notes": ["Every transition is moved up by 1.02 eV, which makes the least direct gap 2.70 eV, as in HSE06. The band gap in HSE06 is 2.11 eV, and without phonons nothing is absorbed between the two.", "The transition across r²SCAN+U+rVV10's least direct gap is weak: its Kane energy 2|p|²/m is 0.36 eV, as a mean over polarisations (0.38 across c and 0.31 along c). The first transition at that point whose mean Kane energy is 1 eV or more lies 2.60 eV higher.", "The polarisations' onsets lie close together: their spread, from where one reaches 1 per μm to where all do, is 0.08 eV.", "Up to 10 eV, the mean ε₂, smoothed, has peaks of 14 at 4.5 eV and 2.0 at 8.9 eV.", "The mean index rises by 0.4140 from 656 to 486 nm, for an Abbe number of 5.3, which doesn't count, since the crystal absorbs at or near those wavelengths.", "Sunlight (AM1.5G) offers 12.2 mA/cm² above the band gap of 2.11 eV, of which a film 500 nm thick on a mirror, with no reflection at its front, absorbs 3.9 by direct transitions. With only the radiative loss of a perfect absorber with that gap, a film's efficiency would be 6.4%. With so indirect a gap a real film also absorbs with a phonon's help, as silicon does, and could be far more efficient.", "The order of its spins splits polarisations that the given structure makes alike, so the spread of the onsets is unsure, and the birefringence may owe something to that order.", "The remaining notes are on the crystal's structure and ground state.", "Another structure of this formula, one from our own calculations in space group Pnnm, lies 86 meV per atom below the crystal.", "The magnetic order is undecided, since the states that were compared may fill their orbitals differently.", "In its magnetic order, a distortion strains the crystal by up to 0.9%, which is averaged out in the structure that is given."]}, "run_times": {"this_property": ["HSE06 single point with band energies (6 atoms, 135 k-points, bands at 9 k-points, spin-polarised): 19 s on 16 vCPUs (AMD EPYC).", "r²SCAN+U+rVV10 single point with independent-particle optics, 2 runs (6 atoms, 972 k-points, spin-polarised): 18 s (1 k-point for the optics, 19 empty bands) and 2.4 min (26 empty bands) on 16 vCPUs (AMD EPYC).", "Together these used 49 vCPU-minutes."]}}